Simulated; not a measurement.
{"material": "amorphous Ba₂Ta₂O₇ on Si", "family": "amorphous insulators on silicon, germanium and other cubic channels", "design": {"channel": "Si", "host": "Ta", "guest": "Ba", "share": 0.5, "nitrogen": 0}, "what": "one periodic stack of amorphous Ba₂Ta₂O₇ and Si(001), with two interfaces", "formula": "Ba18Ta18O79Si88", "method": "A stack is periodic, with two abrupt interfaces on Si(001), and has no native oxide, interlayer, hydrogen or fixed charge. The insulator has just enough extra anions to take the electrons of the faces' cut bonds. The insulator was melted and quenched between the faces by the learned potential PET-MAD, with every mass set to 25 u, under restraints that keep the channel whole, its back bonds free of anions, the anions apart and the film unpolarised. Then r²SCAN relaxed it for up to about eight steps at one k-point, with the channel's inner planes held, and lined up the two sides by the potentials at their atoms. The insulator's edges are medians over 6 cells of the glass alone, which PET-MAD quenched and r²SCAN relaxed. They are from PBE0 with 1/ε∞ of exact exchange, in one snapshot of PET-MAD's zero-point and 300 K vibrations. The channel's edges are HSE06's at r²SCAN's lattice, with the valence edge raised as spin–orbit coupling raises r²SCAN's. The code is our DFT code, but for the channel's lattice and spin–orbit shift and the glass's ε∞, which are VASP's.", "check_against_measurements": {"summary": "This method failed its check, against internal photoemission from one group on 12 channels and photoemission from seven groups on silicon. Between channels, a change in the insulator's conduction edge over the channel's valence edge was 0.68 eV off (root mean square), where 0.5 was allowed and predicting no change gives 0.70. A change of insulator was 0.69 eV off for electrons, against 0.64, and 0.87 for holes, against 0.92. Without silica, both were about twice as far off as predicting no change. Against internal photoemission, the conduction edges of insulators other than silica lay 0.5 eV too low on silicon, on average, and 0.5 eV too high on germanium. Barriers for holes were 0.7 eV too high on average, and Al₂O₃'s and HfO₂'s on silicon 0.9 to 2.3 eV too high. Nine of the alloy channels weren't compared, SiGe among them. The channel's gap, which the barrier for electrons subtracts, is unchecked, as are the density, the permittivity and the bonds.", "properties": {}}, "caveats": ["The potential feels no long-range field, and it sets where the ions near the interface end up, and so the interface's dipole. Melting eight pairs again in r²SCAN moved their mean barriers by up to 0.7 eV, and the standard errors leave that out.", "A stack has a gap if r²SCAN gives it over 0.3 eV at its one k-point. The others are averaged in, and the mean is unsound if they are the majority.", "By our own rule, a cell is partly crystallised if its cations' strongest Bragg peak is over half a perfect crystal's. Glassy ones have 0.15 to 0.4 of it, and some lie between.", "The hybrid's gaps of these glasses can miss those of real films by about 2 eV either way. Silica's is 9.9 eV against a measured 8.9 (Afanas'ev and Stesmans, 2000)."], "against_photoemission": "This very pair wasn't compared. In the check's Ta₂O₅ on Si, the barrier for holes is 0.53 eV above one group's measured value. This design may miss by another amount.", "this_stack": {"electron_barrier_ev": 1.109, "hole_barrier_ev": 3.99, "r2scan_gap_at_one_k_point_ev": 0.881}, "mean_of_all_stacks": {"electron_barrier_ev": 1.312, "hole_barrier_ev": 3.787, "percent_with_a_gap": 100.0}, "partly_crystallised": false, "strongest_bragg_peak_of_the_cations": 0.403, "mean_atom_of_the_channel_faces": {"bonds_to_insulator_anions": 2.0, "bonds_to_insulator_cations": 0.0, "bonds_along_the_face": 0.0, "share_with_under_four_bonds": 0.0}, "largest_force_left_ev_angstrom": 0.188, "quench_ps": 13.8, "structure_from_learned_potential": {"lattice_angstrom": [[10.88, 0.0, 0.0], [0.0, 10.88, 0.0], [0.0, 0.0, 33.552]], "sites_fractional": [["Si", 0.9944, 0.9631, 0.4062], ["Si", 0.2709, 0.2699, 0.4023], ["Si", 0.9887, 0.476, 0.4101], ["Si", 0.2613, 0.7704, 0.4021], ["Si", 0.4819, 0.9645, 0.4109], ["Si", 0.766, 0.2723, 0.4094], ["Si", 0.4733, 0.4779, 0.4144], ["Si", 0.7719, 0.7655, 0.411], ["Si", 0.1254, 0.3767, 0.3645], ["Si", 0.3849, 0.1197, 0.3681], ["Si", 0.127, 0.8738, 0.3599], ["Si", 0.376, 0.6191, 0.3681], ["Si", 0.6197, 0.3769, 0.3691], ["Si", 0.8786, 0.1223, 0.3704], ["Si", 0.6263, 0.8673, 0.3677], ["Si", 0.8798, 0.6238, 0.3691], ["Si", 0.9988, 0.2466, 0.3258], ["Si", 0.254, 0.0065, 0.3242], ["Si", 0.9972, 0.7448, 0.324], ["Si", 0.2499, 0.5027, 0.3247], ["Si", 0.5028, 0.2492, 0.3259], ["Si", 0.7495, 0.0002, 0.3271], ["Si", 0.5003, 0.7457, 0.3259], ["Si", 0.7482, 0.5021, 0.3271], ["Si", 0.125, 0.125, 0.2837], ["Si", 0.375, 0.375, 0.2837], ["Si", 0.125, 0.625, 0.2837], ["Si", 0.375, 0.875, 0.2837], ["Si", 0.625, 0.125, 0.2837], ["Si", 0.875, 0.375, 0.2837], ["Si", 0.625, 0.625, 0.2837], ["Si", 0.875, 0.875, 0.2837], ["Si", 0.0, 0.0, 0.2432], ["Si", 0.25, 0.25, 0.2432], ["Si", 0.0, 0.5, 0.2432], ["Si", 0.25, 0.75, 0.2432], ["Si", 0.5, 0.0, 0.2432], ["Si", 0.75, 0.25, 0.2432], ["Si", 0.5, 0.5, 0.2432], ["Si", 0.75, 0.75, 0.2432], ["Si", 0.125, 0.375, 0.2027], ["Si", 0.375, 0.125, 0.2027], ["Si", 0.125, 0.875, 0.2027], ["Si", 0.375, 0.625, 0.2027], ["Si", 0.625, 0.375, 0.2027], ["Si", 0.875, 0.125, 0.2027], ["Si", 0.625, 0.875, 0.2027], ["Si", 0.875, 0.625, 0.2027], ["Si", 0.0, 0.25, 0.1621], ["Si", 0.25, 0.0, 0.1621], ["Si", 0.0, 0.75, 0.1621], ["Si", 0.25, 0.5, 0.1621], ["Si", 0.5, 0.25, 0.1621], ["Si", 0.75, 0.0, 0.1621], ["Si", 0.5, 0.75, 0.1621], ["Si", 0.75, 0.5, 0.1621], ["Si", 0.125, 0.125, 0.1216], ["Si", 0.375, 0.375, 0.1216], ["Si", 0.125, 0.625, 0.1216], ["Si", 0.375, 0.875, 0.1216], ["Si", 0.625, 0.125, 0.1216], ["Si", 0.875, 0.375, 0.1216], ["Si", 0.625, 0.625, 0.1216], ["Si", 0.875, 0.875, 0.1216], ["Si", 0.998, 0.9999, 0.0811], ["Si", 0.2472, 0.253, 0.082], ["Si", 0.9955, 0.503, 0.0807], ["Si", 0.2514, 0.7478, 0.0814], ["Si", 0.5022, 0.9964, 0.0809], ["Si", 0.7515, 0.2481, 0.0821], ["Si", 0.4975, 0.504, 0.08], ["Si", 0.747, 0.75, 0.0784], ["Si", 0.1233, 0.3763, 0.0413], ["Si", 0.3703, 0.1246, 0.0443], ["Si", 0.1183, 0.8674, 0.0429], ["Si", 0.3736, 0.6279, 0.0371], ["Si", 0.6251, 0.374, 0.0432], ["Si", 0.8713, 0.1207, 0.0401], ["Si", 0.6234, 0.8748, 0.0357], ["Si", 0.8688, 0.6221, 0.0375], ["Si", 0.9836, 0.2636, 0.0025], ["Si", 0.2579, 0.9825, 0.0066], ["Si", 0.0111, 0.7352, 0.9988], ["Si", 0.2185, 0.5249, 0.0008], ["Si", 0.5089, 0.2362, 0.0056], ["Si", 0.7236, 0.0293, 0.9963], ["Si", 0.4662, 0.7801, 0.9949], ["Si", 0.7652, 0.4663, 0.9991], ["O", 0.283, 0.4934, 0.87], ["O", 0.4554, 0.4032, 0.6001], ["Ta", 0.023, 0.6179, 0.7014], ["O", 0.5905, 0.1605, 0.7808], ["O", 0.2076, 0.6616, 0.7137], ["Ba", 0.0243, 0.8552, 0.5914], ["O", 0.1858, 0.256, 0.5196], ["O", 0.2188, 0.3529, 0.6581], ["O", 0.0185, 0.7882, 0.5169], ["O", 0.963, 0.7987, 0.9599], ["Ta", 0.1513, 0.8335, 0.4888], ["O", 0.363, 0.1363, 0.6224], ["Ta", 0.3777, 0.6499, 0.6995], ["O", 0.6271, 0.1821, 0.6008], ["O", 0.7643, 0.3136, 0.7887], ["O", 0.9675, 0.1611, 0.4959], ["O", 0.0374, 0.4879, 0.7385], ["O", 0.3443, 0.8001, 0.8755], ["Ta", 0.7661, 0.1426, 0.7578], ["O", 0.6302, 0.9494, 0.5438], ["O", 0.1937, 0.2046, 0.4379], ["O", 0.8355, 0.6796, 0.8401], ["O", 0.7642, 0.0087, 0.9517], ["O", 0.0672, 0.1361, 0.6302], ["O", 0.8641, 0.5624, 0.6812], ["Ta", 0.2137, 0.0861, 0.6507], ["O", 0.9709, 0.7648, 0.7218], ["Ta", 0.5115, 0.7694, 0.8903], ["O", 0.6841, 0.5973, 0.7776], ["O", 0.6081, 0.1285, 0.9921], ["Ba", 0.1683, 0.8926, 0.7388], ["O", 0.545, 0.9874, 0.453], ["Ba", 0.5111, 0.7814, 0.4984], ["O", 0.7046, 0.9288, 0.6313], ["O", 0.418, 0.7771, 0.734], ["O", 0.024, 0.4626, 0.8967], ["O", 0.1914, 0.0434, 0.9677], ["O", 0.4888, 0.7386, 0.9484], ["Ba", 0.4636, 0.0924, 0.9175], ["O", 0.7319, 0.9821, 0.7428], ["O", 0.199, 0.9209, 0.6518], ["O", 0.1844, 0.4695, 0.5737], ["Ta", 0.1297, 0.1363, 0.486], ["O", 0.368, 0.8941, 0.9883], ["Ba", 0.7646, 0.4935, 0.4825], ["Ta", 0.6128, 0.2971, 0.8198], ["O", 0.8613, 0.6943, 0.609], ["O", 0.8354, 0.4655, 0.5638], ["O", 0.175, 0.7329, 0.44], ["O", 0.5885, 0.9142, 0.8848], ["Ta", 0.7027, 0.0227, 0.5868], ["O", 0.5876, 0.2358, 0.8714], ["O", 0.2536, 0.4727, 0.9558], ["Ta", 0.9622, 0.1099, 0.8239], ["Ta", 0.2352, 0.8984, 0.8401], ["Ta", 0.1757, 0.488, 0.627], ["O", 0.8762, 0.3642, 0.991], ["O", 0.7183, 0.2443, 0.4534], ["Ta", 0.182, 0.4232, 0.9062], ["O", 0.3365, 0.5827, 0.6411], ["O", 0.3668, 0.8651, 0.4214], ["O", 0.1885, 0.9921, 0.514], ["Ba", 0.3758, 0.2726, 0.7364], ["O", 0.7225, 0.7208, 0.4537], ["O", 0.6415, 0.6541, 0.893], ["O", 0.9792, 0.0713, 0.8919], ["O", 0.7975, 0.072, 0.8258], ["O", 0.5137, 0.5318, 0.4569], ["O", 0.2754, 0.7472, 0.5132], ["O", 0.5359, 0.6646, 0.6678], ["O", 0.2118, 0.1227, 0.7051], ["Ba", 0.3448, 0.5933, 0.8007], ["O", 0.9912, 0.4272, 0.628], ["Ba", 0.743, 0.7975, 0.6888], ["O", 0.6921, 0.4452, 0.8497], ["O", 0.2126, 0.2504, 0.9029], ["Ba", 0.9903, 0.2694, 0.5661], ["Ba", 0.5119, 0.4583, 0.9191], ["O", 0.0904, 0.6328, 0.6476], ["Ta", 0.1214, 0.109, 0.92], ["O", 0.8621, 0.0468, 0.5714], ["Ba", 0.0022, 0.2807, 0.6939], ["Ba", 0.7684, 0.0279, 0.4804], ["Ta", 0.6848, 0.613, 0.8325], ["Ba", 0.8425, 0.8555, 0.9006], ["O", 0.1859, 0.7621, 0.8117], ["O", 0.7738, 0.228, 0.7112], ["O", 0.3606, 0.3751, 0.4239], ["Ta", 0.5118, 0.5686, 0.6185], ["O", 0.1178, 0.6302, 0.9904], ["O", 0.8693, 0.3827, 0.4159], ["O", 0.0282, 0.2222, 0.9577], ["O", 0.4175, 0.5106, 0.7274], ["O", 0.8764, 0.8759, 0.4203], ["O", 0.5268, 0.6596, 0.5755], ["Ba", 0.5582, 0.9134, 0.7879], ["Ta", 0.845, 0.5301, 0.6147], ["O", 0.9496, 0.1377, 0.7671], ["O", 0.5294, 0.7132, 0.8322], ["Ba", 0.8336, 0.2961, 0.9097], ["O", 0.476, 0.3791, 0.8029], ["O", 0.7066, 0.4779, 0.9559], ["Ta", 0.4887, 0.2532, 0.6243], ["O", 0.5177, 0.2832, 0.6764], ["O", 0.0282, 0.5046, 0.455], ["O", 0.2266, 0.0076, 0.8895], ["O", 0.0807, 0.9808, 0.8239], ["O", 0.9932, 0.2652, 0.8426], ["Ba", 0.9543, 0.4766, 0.8108], ["O", 0.0728, 0.9761, 0.4482], ["Ba", 0.6737, 0.4532, 0.7153], ["O", 0.3361, 0.9769, 0.8055], ["O", 0.6736, 0.4971, 0.6304], ["O", 0.452, 0.2839, 0.9644], ["Ba", 0.2307, 0.4922, 0.4947]]}, "structure_after_r2scan": {"lattice_angstrom": [[10.88, 0.0, 0.0], [0.0, 10.88, 0.0], [0.0, 0.0, 33.552]], "sites_fractional": [["Si", 0.9943, 0.9628, 0.405], ["Si", 0.2729, 0.2711, 0.399], ["Si", 0.9914, 0.4765, 0.4077], ["Si", 0.2628, 0.7724, 0.4013], ["Si", 0.4866, 0.9647, 0.4089], ["Si", 0.7689, 0.2721, 0.4071], ["Si", 0.4753, 0.4785, 0.4118], ["Si", 0.773, 0.7649, 0.409], ["Si", 0.1268, 0.3772, 0.3625], ["Si", 0.3877, 0.1196, 0.3673], ["Si", 0.1281, 0.8742, 0.3594], ["Si", 0.3763, 0.6203, 0.3675], ["Si", 0.6221, 0.3764, 0.3678], ["Si", 0.881, 0.1215, 0.3697], ["Si", 0.6278, 0.8665, 0.3662], ["Si", 0.8828, 0.6242, 0.3681], ["Si", 0.9989, 0.2466, 0.325], ["Si", 0.2551, 0.0071, 0.3238], ["Si", 0.9983, 0.7458, 0.3234], ["Si", 0.2512, 0.504, 0.3238], ["Si", 0.5033, 0.2499, 0.3251], ["Si", 0.7507, 0.0003, 0.3264], ["Si", 0.5003, 0.7463, 0.3251], ["Si", 0.7498, 0.5028, 0.3264], ["Si", 0.125, 0.125, 0.2837], ["Si", 0.375, 0.375, 0.2837], ["Si", 0.125, 0.625, 0.2837], ["Si", 0.375, 0.875, 0.2837], ["Si", 0.625, 0.125, 0.2837], ["Si", 0.875, 0.375, 0.2837], ["Si", 0.625, 0.625, 0.2837], ["Si", 0.875, 0.875, 0.2837], ["Si", 0.0, 0.0, 0.2432], ["Si", 0.25, 0.25, 0.2432], ["Si", 0.0, 0.5, 0.2432], ["Si", 0.25, 0.75, 0.2432], ["Si", 0.5, 0.0, 0.2432], ["Si", 0.75, 0.25, 0.2432], ["Si", 0.5, 0.5, 0.2432], ["Si", 0.75, 0.75, 0.2432], ["Si", 0.125, 0.375, 0.2027], ["Si", 0.375, 0.125, 0.2027], ["Si", 0.125, 0.875, 0.2027], ["Si", 0.375, 0.625, 0.2027], ["Si", 0.625, 0.375, 0.2027], ["Si", 0.875, 0.125, 0.2027], ["Si", 0.625, 0.875, 0.2027], ["Si", 0.875, 0.625, 0.2027], ["Si", 0.0, 0.25, 0.1621], ["Si", 0.25, 0.0, 0.1621], ["Si", 0.0, 0.75, 0.1621], ["Si", 0.25, 0.5, 0.1621], ["Si", 0.5, 0.25, 0.1621], ["Si", 0.75, 0.0, 0.1621], ["Si", 0.5, 0.75, 0.1621], ["Si", 0.75, 0.5, 0.1621], ["Si", 0.125, 0.125, 0.1216], ["Si", 0.375, 0.375, 0.1216], ["Si", 0.125, 0.625, 0.1216], ["Si", 0.375, 0.875, 0.1216], ["Si", 0.625, 0.125, 0.1216], ["Si", 0.875, 0.375, 0.1216], ["Si", 0.625, 0.625, 0.1216], ["Si", 0.875, 0.875, 0.1216], ["Si", 0.9989, 0.9992, 0.0809], ["Si", 0.2483, 0.2527, 0.0815], ["Si", 0.9966, 0.5027, 0.0802], ["Si", 0.2507, 0.7488, 0.0804], ["Si", 0.5032, 0.9966, 0.0804], ["Si", 0.7502, 0.2494, 0.0827], ["Si", 0.4968, 0.5049, 0.0798], ["Si", 0.7473, 0.7511, 0.0779], ["Si", 0.1243, 0.3757, 0.0398], ["Si", 0.3753, 0.1275, 0.0434], ["Si", 0.1218, 0.872, 0.041], ["Si", 0.3727, 0.6272, 0.0351], ["Si", 0.6275, 0.3776, 0.0434], ["Si", 0.8691, 0.1212, 0.0411], ["Si", 0.625, 0.8774, 0.0338], ["Si", 0.8729, 0.6259, 0.037], ["Si", 0.9779, 0.2639, 0.0037], ["Si", 0.264, 0.9877, 0.0052], ["Si", 0.0159, 0.7377, 0.9978], ["Si", 0.2157, 0.5238, 0.998], ["Si", 0.5142, 0.2409, 0.0051], ["Si", 0.7263, 0.0355, 0.995], ["Si", 0.4661, 0.7827, 0.9941], ["Si", 0.7678, 0.4715, 0.9998], ["O", 0.246, 0.4834, 0.8635], ["O", 0.4567, 0.3987, 0.6003], ["Ta", 0.0151, 0.63, 0.6988], ["O", 0.5741, 0.1697, 0.7833], ["O", 0.2, 0.6749, 0.7116], ["Ba", 0.0093, 0.862, 0.5951], ["O", 0.1944, 0.2613, 0.5162], ["O", 0.2111, 0.3414, 0.6542], ["O", 0.0285, 0.8044, 0.5199], ["O", 0.9698, 0.8035, 0.9584], ["Ta", 0.1593, 0.8385, 0.4889], ["O", 0.359, 0.1381, 0.6235], ["Ta", 0.3715, 0.6568, 0.6997], ["O", 0.6241, 0.1686, 0.6076], ["O", 0.7397, 0.3338, 0.7808], ["O", 0.9757, 0.163, 0.4947], ["O", 0.0273, 0.5023, 0.7365], ["O", 0.3391, 0.7952, 0.8723], ["Ta", 0.7556, 0.1554, 0.7582], ["O", 0.636, 0.9461, 0.5464], ["O", 0.1921, 0.2073, 0.4341], ["O", 0.8422, 0.6905, 0.8381], ["O", 0.7786, 0.0219, 0.9506], ["O", 0.0578, 0.1359, 0.6309], ["O", 0.8568, 0.5781, 0.6779], ["Ta", 0.2074, 0.1025, 0.6529], ["O", 0.9625, 0.7802, 0.7172], ["Ta", 0.5073, 0.7802, 0.8893], ["O", 0.6775, 0.6224, 0.7765], ["O", 0.6128, 0.137, 0.987], ["Ba", 0.1572, 0.906, 0.7381], ["O", 0.5527, 0.9854, 0.451], ["Ba", 0.5171, 0.7818, 0.4958], ["O", 0.759, 0.9184, 0.6281], ["O", 0.415, 0.7858, 0.7331], ["O", 0.0099, 0.4332, 0.8971], ["O", 0.2077, 0.0561, 0.9654], ["O", 0.4895, 0.7396, 0.9468], ["Ba", 0.447, 0.1055, 0.9199], ["O", 0.7088, 0.9943, 0.7444], ["O", 0.199, 0.9365, 0.6558], ["O", 0.1806, 0.4718, 0.5735], ["Ta", 0.1376, 0.1403, 0.4831], ["O", 0.3702, 0.8974, 0.985], ["Ba", 0.7614, 0.4892, 0.4794], ["Ta", 0.6106, 0.3064, 0.8212], ["O", 0.8645, 0.6803, 0.5979], ["O", 0.8283, 0.446, 0.5637], ["O", 0.1775, 0.7364, 0.4398], ["O", 0.5722, 0.9308, 0.8834], ["Ta", 0.712, 0.0222, 0.5878], ["O", 0.5798, 0.2512, 0.8739], ["O", 0.2476, 0.4694, 0.9519], ["Ta", 0.9668, 0.1321, 0.8216], ["Ta", 0.2045, 0.8831, 0.8414], ["Ta", 0.1703, 0.4852, 0.6265], ["O", 0.874, 0.3649, 0.9893], ["O", 0.722, 0.2465, 0.4517], ["Ta", 0.171, 0.4071, 0.9044], ["O", 0.3303, 0.5761, 0.6424], ["O", 0.3697, 0.8674, 0.4195], ["O", 0.2113, 0.9981, 0.5084], ["Ba", 0.3719, 0.279, 0.7421], ["O", 0.7229, 0.7167, 0.4514], ["O", 0.6483, 0.6736, 0.8907], ["O", 0.9716, 0.1135, 0.8842], ["O", 0.7924, 0.1418, 0.8248], ["O", 0.5135, 0.5318, 0.4548], ["O", 0.2826, 0.7464, 0.5115], ["O", 0.5269, 0.6689, 0.6671], ["O", 0.2019, 0.1365, 0.7078], ["Ba", 0.3504, 0.6045, 0.8027], ["O", 0.9873, 0.4271, 0.6284], ["Ba", 0.7293, 0.8097, 0.6934], ["O", 0.6996, 0.4546, 0.8471], ["O", 0.2126, 0.2324, 0.9011], ["Ba", 0.0001, 0.2715, 0.5641], ["Ba", 0.5082, 0.4815, 0.9256], ["O", 0.0866, 0.6349, 0.6457], ["Ta", 0.1076, 0.107, 0.9207], ["O", 0.8576, 0.066, 0.5658], ["Ba", 0.9944, 0.2861, 0.6975], ["Ba", 0.7741, 0.0345, 0.4803], ["Ta", 0.6906, 0.6225, 0.8316], ["Ba", 0.8387, 0.8512, 0.9032], ["O", 0.1508, 0.7398, 0.8177], ["O", 0.7652, 0.2323, 0.7097], ["O", 0.362, 0.3759, 0.4208], ["Ta", 0.5057, 0.5663, 0.6184], ["O", 0.1173, 0.6297, 0.9861], ["O", 0.8715, 0.3835, 0.4132], ["O", 0.0168, 0.2091, 0.9589], ["O", 0.4076, 0.5198, 0.7293], ["O", 0.8748, 0.8774, 0.419], ["O", 0.517, 0.6553, 0.5749], ["Ba", 0.5381, 0.9262, 0.7904], ["Ta", 0.8401, 0.5246, 0.6122], ["O", 0.935, 0.1307, 0.763], ["O", 0.5304, 0.7207, 0.832], ["Ba", 0.8037, 0.2774, 0.9152], ["O", 0.4737, 0.3923, 0.8058], ["O", 0.7076, 0.4887, 0.9564], ["Ta", 0.4864, 0.2522, 0.6273], ["O", 0.5069, 0.2915, 0.6792], ["O", 0.0322, 0.5046, 0.4527], ["O", 0.171, 0.9693, 0.8923], ["O", 0.0628, 0.9822, 0.82], ["O", 0.0455, 0.278, 0.8218], ["Ba", 0.9995, 0.5197, 0.8167], ["O", 0.0725, 0.9779, 0.4469], ["Ba", 0.6713, 0.4631, 0.7174], ["O", 0.3079, 0.9545, 0.8052], ["O", 0.6679, 0.4999, 0.6297], ["O", 0.4554, 0.2955, 0.9644], ["Ba", 0.2372, 0.4975, 0.4908]]}, "definitions": "The barrier for holes is the channel's valence edge less the insulator's, and that for electrons is the insulator's conduction edge less the channel's. By our own rule, the glass's valence edge passes over one filled level for every 20 anions, which in oxides usually puts it 0.2 to 0.7 eV under the highest, and with nitrogen can put it further. Its conduction edge passes over up to as many empty levels that are spread over fewer than ten atoms.", "run_times": ["r²SCAN and HSE06 on the channel's crystal in our DFT code (8 atoms): 26 s on 16 vCPUs (Intel Xeon).", "melt, quench and vibrations of the glass with PET-MAD, 6 runs (99 atoms): 1,516 to 2,154 s each on 4 vCPUs (AMD EPYC).", "r²SCAN relaxation of the glass in our DFT code, 6 runs (99 atoms): 281 to 821 s each on 16 vCPUs (AMD EPYC, Intel Xeon).", "levels of the glass in our DFT code, once with HSE06 and twice with dielectric-dependent PBE0, 6 runs (99 atoms): 267 to 786 s each on 16 vCPUs (AMD EPYC, Intel Xeon).", "melt and quench of the insulator on the channel with PET-MAD, 10 runs (203 atoms): 536 to 1,494 s each on 16 vCPUs (AMD EPYC, Intel Xeon).", "r²SCAN relaxation of the stack in our DFT code, 10 runs (203 atoms): 139 to 433 s each on 16 vCPUs (AMD EPYC, Intel Xeon)."]}